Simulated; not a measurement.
{"formula": "BaCo2(PO4)2", "space_group": "R-3", "property": "lattice thermal conductivity", "of": {"temperature_K": 300}, "method": {"name": "the phonons' Boltzmann equation with three-phonon, four-phonon and isotope scattering but none by spins, and wave-like tunnelling between branches, on forces from r²SCAN+U", "program": "The DFT code, phono3py 4.13 and FourPhonon 1.3, with our own scripts for the force constants", "known_error": "In our test of r²SCAN near 300 K on 44 crystals that are bonded in three dimensions, it lay typically 13% above single crystals' measured values and 50% above polycrystals', and one in ten was off by a factor of 2. None of those was a metal or a magnet, or held hydrogen."}, "notes": ["Those differ slightly, which adds to the error of any difference between the runs, and can by itself fail a check.", "The conductivity is a mean over directions, for the perfect lattice as it is at 0 K, whether or not that survives to this temperature.", "The force constants were fitted to the forces in 108 randomly displaced supercells, with Born charges found by perturbation theory with PBEsol+U, on the crystal as relaxed in that, with a U of 3.32 eV on Co.", "The forces are those of the ferromagnetic state that was calculated, at 0 K. Heat that the spins carry is left out, and so is their scattering of phonons. That scattering would lower the lattice's part, above all where the spins are disordered. In our test at 300 K, MnF₂, MnO and MnTe, and NiO and Fe₂O₃ with a U, came out at 0.7 to 1.4 times their measured conductivities, but Cr₂O₃ at 3.4 times.", "The strongest bonds set the cubic forces' share, which says little of a loosely held atom.", "The carriers' medians are weighted by the heat that each mode carries, and that of the free path needn't be the product of the other two. These medians follow whichever modes still carry the heat, so more scattering can raise them.", "The carriers' speed along a direction is only its part that way, and the figures that name no direction are of the mean.", "Branches are counted from the lowest at each wavevector.", "The phonons' mesh has 729 wavevectors, and a listed mode's share of the heat is that of all its equivalent wavevectors together. The modes nearest Γ also stand for the longer waves that the mesh misses, so their shares, and those of the lowest frequencies, depend on the mesh.", "Tunnelling between branches is in the conductivity, and is left out of the shares of the heat and of the medians.", "The grains' walls are taken to scatter every phonon. The values by axis within one grain have the bulk crystal's tunnelling.", "An element's sites are numbered in the order in which the structure lists them.", "The heat capacity and the diffusivity too are the vibrations' alone.", "Wavevectors q are in the reciprocal axes of the conventional cell.", "The remaining notes are on the crystal's structure and ground state.", "In our tests on oxides, the gap in r²SCAN with a U missed measured ones by 0.5 eV on average, and was about as often too wide as too narrow.", "r²SCAN+U can choose the wrong magnetic order, or give one to a crystal that really has none."], "caution": "The crystal's structure or ground state is in some doubt; see the notes after the results.", "values": {"conductivity_W_per_m_K": 3.8, "conductivity_by_axis_W_per_m_K": {"a": 4.7, "b": 4.7, "c": 2.0}, "isotopically_pure_conductivity_W_per_m_K": 3.8, "conductivity_in_100_nm_grains_W_per_m_K": 2.9, "conductivity_by_axis_within_one_100_nm_grain_W_per_m_K": {"a": 3.7, "b": 3.7, "c": 1.4}, "frequency_below_which_heat_is_carried_in_100_nm_grains_cm-1": {"50%": 88, "90%": 245}, "percent_of_heat_by_the_lowest_three_branches_in_100_nm_grains": 50, "lattice_thermal_diffusivity_mm2_per_s": 1.6, "isochoric_heat_capacity_MJ_per_m3_K": 2.34, "heat_carriers": {"median_free_path_nm": 14, "median_speed_km_per_s": 2.7, "median_lifetime_ps": 6.4, "percent_of_heat_capacity_that_carries_half_the_heat": 1.5}, "heat_carriers_along_the_best_direction": {"median_speed_km_per_s": 2.3, "median_lifetime_ps": 5.4, "percent_of_heat_capacity_that_carries_half_the_heat": 0.84}, "heat_carriers_along_the_worst_direction": {"median_speed_km_per_s": 1.8, "median_lifetime_ps": 11, "percent_of_heat_capacity_that_carries_half_the_heat": 0.31}, "frequency_below_which_heat_is_carried_cm-1": {"50%": 63, "90%": 218}, "percent_of_heat_by_frequency_cm-1": {"0 to 50": 27, "50 to 100": 37, "100 to 150": 15, "150 to 200": 10, "200 to 250": 5, "250 to 300": 2, "over 300": 5}, "percent_of_heat_by_branch": {"1": 18, "2": 17, "3": 25, "4": 3, "5": 6, "6": 9, "7 to 39": 21}, "modes_that_carry_the_most_heat": [{"branch": 3, "at": "q = (1/9, 0, 0)", "equivalent_wavevectors": 6, "frequency_cm-1": 55, "speed_km_per_s": 5.6, "lifetime_ps": 18, "percent_of_heat": 7.2}, {"branch": 3, "at": "q = (1/9, 0, 1/3)", "equivalent_wavevectors": 6, "frequency_cm-1": 57, "speed_km_per_s": 5.1, "lifetime_ps": 14, "percent_of_heat": 3.9}, {"branch": 3, "at": "q = (0, 1/9, 1/3)", "equivalent_wavevectors": 6, "frequency_cm-1": 60, "speed_km_per_s": 5.3, "lifetime_ps": 11, "percent_of_heat": 3.3}, {"branch": 2, "at": "q = (1/9, 0, 0)", "equivalent_wavevectors": 6, "frequency_cm-1": 31, "speed_km_per_s": 3.4, "lifetime_ps": 21, "percent_of_heat": 3.2}, {"branch": 3, "at": "q = (0, 0, 1/3)", "equivalent_wavevectors": 2, "frequency_cm-1": 20, "speed_km_per_s": 4.2, "lifetime_ps": 83, "percent_of_heat": 3.0}, {"branch": 2, "at": "q = (0, 1/9, 1/3)", "equivalent_wavevectors": 6, "frequency_cm-1": 32, "speed_km_per_s": 3.0, "lifetime_ps": 26, "percent_of_heat": 2.6}, {"branch": 1, "at": "q = (1/9, 0, 0)", "equivalent_wavevectors": 6, "frequency_cm-1": 27, "speed_km_per_s": 3.0, "lifetime_ps": 18, "percent_of_heat": 2.1}, {"branch": 1, "at": "q = (0, 1/9, 1/3)", "equivalent_wavevectors": 6, "frequency_cm-1": 28, "speed_km_per_s": 2.5, "lifetime_ps": 28, "percent_of_heat": 1.9}], "heat_capacity_weighted_anharmonic_linewidth_percent_of_frequency": 2.1, "cubic_forces_at_classical_thermal_displacements_percent_of_harmonic": 14, "four_phonon_percent_of_heat_carrying_phonons_scattering": 9, "tunnelling_percent_of_conductivity": 7}, "structure": {"cell": {"a": 4.86, "c": 23.264}, "sites": [["Ba", "3a", 0, 0, 0], ["Co", "6c", 0, 0, 0.1703], ["P", "6c", 0, 0, 0.4256], ["O", "6c", 0, 0, 0.3605], ["O", "18f", 0.0116, 0.309, 0.5526]], "relaxed_in": "r²SCAN+U (U = 2.3 eV on Co)", "starting_structure": "a measured one from the Crystallography Open Database"}, "ground_state": {"method": "r²SCAN+U", "program": "dft", "energy_above_hull_meV_per_atom": 0, "magnetic_order": "ferromagnetic", "kind_of_order_is_decided_in_this_method": false}, "notes_on_the_results": {"notes": ["The conductivity would be 10% higher without four-phonon scattering, and 1% lower in the relaxation-time approximation.", "Our own correction for the longest sound waves, which phono3py's mesh samples poorly, gives 11% of the conductivity.", "Tunnelling isn't calculated again for the mean values without four-phonon scattering, with one isotope of each element and in grains, but is held at 0.27 W/(m K).", "By the fitted force constants, the lowest optical mode at Γ is 85 cm⁻¹, moving the atoms mostly perpendicular to c, with 66% of its kinetic energy on Ba, 17% on Co and 12% on O (12% on O2); and the lowest mode of the waves that double the cell, at q = (0, 0, 3/2), is 59 cm⁻¹, moving the atoms mostly perpendicular to c, with 90% of its kinetic energy on Ba.", "A separate calculation of its harmonic spectrum, by frozen waves, found no imaginary mode at its own wavevectors.", "The remaining notes are on the crystal's structure and ground state.", "The magnetic order is undecided, since the lowest states are too close to rank with confidence."]}, "run_times": {"this_property": ["Drawing of randomly displaced supercells: 2 s on 4 vCPUs (Intel Xeon).", "r²SCAN+U single point, 108 runs (spin-polarised): from 15 s (39 atoms, 2×2×2 k-mesh) to 1.7 min (65 atoms, 4 k-points) on 16 vCPUs, summing to 52 min.", "r²SCAN+U single point, 4 runs (39 atoms, 6 k-points, spin-polarised): 32 to 44 s each on 4 vCPUs (AMD EPYC), summing to 2.7 min.", "PBEsol+U single point (13 atoms, 64 k-points, spin-polarised): 10 s on 4 vCPUs (AMD EPYC).", "PBEsol+U search for the lowest filling of the orbitals, 2 runs (13 atoms, 25 k-points, spin-polarised, light settings): 4 s to 2.0 min each on 4 vCPUs (AMD EPYC).", "PBEsol+U single point, 6 runs (13 atoms, spin-polarised): from 6 s (32 k-points, light settings) to 39 s (64 k-points) on 4 vCPUs (AMD EPYC), summing to 1.9 min.", "PBEsol+U relaxation (13 atoms, 64 k-points, spin-polarised, 7 steps): 16 s on 4 vCPUs (AMD EPYC).", "PBEsol+U single point with band energies, 2 runs (13 atoms, 256 k-points, spin-polarised): 11 s (bands at 45 k-points) and 13 s (bands at 70 k-points) on 16 vCPUs (AMD EPYC).", "PBEsol+U DFPT permittivity and Born charges with their ground state (13 atoms, 108 k-points, 144-point k-mesh for the field's response in a reduced basis, 400-point k-mesh for the sum of the electric susceptibility, spin-polarised): 2.5 min on 16 vCPUs (AMD EPYC).", "phono3py and FourPhonon, phonon Boltzmann transport with three-phonon scattering and randomly sampled four-phonon processes, after a fit of force constants to given forces (13 atoms, 729 three-phonon q-points): 5.1 min on 16 vCPUs (Intel Xeon).", "Together these used 16 vCPU-hours."]}}